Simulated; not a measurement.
{"formula": "Ca2Ir3Al9", "space_group": "C2/c", "property": "relaxed structure and formation energy", "method": {"name": "r²SCAN", "program": "dft", "known_error": "On alloys and other crystals with few anions or none in our tests, it missed measured formation enthalpies by 0.05 eV per atom and volumes by 1.5% on average. Its competing phases and elements may have used any of our builds. Put on one zero, their energies agreed within 0.13 meV per atom in nine of ten, but about one magnetic run in fifty ended in another state."}, "notes": ["A learned potential took the relaxation's first steps, and DFT finished it. No distortion of lower symmetry was looked for, except any that an order of spins or orbitals brings, so the crystal may be unstable against one.", "The values with spin–orbit coupling rest on a further run, with no atom moved. All the others leave it out.", "The hull is built from a list of measured and predicted phases of these elements, in the same method. Most of those were relaxed by a learned potential and then loosely by DFT, which in a few left the potential's cell as it was.", "In our tests the cohesive energies of 22 transition metals missed by 0.4 eV per atom on average, and a compound carries its elements' errors in proportion.", "The states at the Fermi level are averaged over about 0.1 eV.", "A label such as Ir1 counts that element's sites, in the structure's order.", "The formation energy is relative to fcc Ca, fcc Ir and fcc Al."], "values": {"formation_energy_eV_per_atom": -0.803, "energy_above_hull_meV_per_atom": 0, "cohesive_energy_eV_per_atom": 4.94, "band_gap_eV": 0.0, "states_at_fermi_level_per_eV_per_atom": 0.34, "unenhanced_sommerfeld_coefficient_mJ_per_K2_per_mol_of_atoms": 0.79, "density_g_per_cm3": 6.33, "volume_Å3_per_atom": 16.86, "magnetic_order": "none", "formation_energy_with_spin_orbit_eV_per_atom": -0.797, "band_gap_with_spin_orbit_eV": 0.0, "states_at_fermi_level_with_spin_orbit_per_eV_per_atom": 0.33, "dimensions_of_bonding": 3, "is_polar": false, "nearest_neighbours_Å": {"Ir–Al": 2.55, "Ca–Al": 3.05}, "neighbours": {"Ca": "11 Al at 3.05 to 3.16 Å and 6 Ir at 3.42 to 3.50 Å", "Ir1": "8 Al (2 at 2.57, 4 at 2.58 and 2 at 2.61 Å)", "Ir2": "8 Al at 2.55 to 2.60 Å and 4 Ca at 3.42 to 3.50 Å", "Al1 and Al4": "2 Ir at 2.59 to 2.61 Å, 6 Al at 2.72 to 2.90 Å and 2 Ca at 3.06 to 3.10 Å", "Al2 and Al5": "3 Ir at 2.55 to 2.59 Å, 5 Al at 2.74 to 2.86 Å and 3 Ca at 3.05 to 3.09 Å", "Al3": "3 Ir (1 at 2.58 and 2 at 2.60 Å), 5 Al at 2.67 to 2.90 Å and 2 Ca at 3.14 and 3.16 Å"}, "lowest_mixture_of_other_formulas": [{"formula": "CaIrAl4", "space_group": "Pmma", "share_of_atoms": 0.39, "formation_energy_eV_per_atom": -0.652, "structure_is_by_analogy": true}, {"formula": "Ca6Ir7Al16", "space_group": "Fm-3m", "share_of_atoms": 0.377, "formation_energy_eV_per_atom": -0.821, "structure_is_by_analogy": true}, {"formula": "IrAl3", "space_group": "P6_3/mmc", "share_of_atoms": 0.234, "formation_energy_eV_per_atom": -0.742, "structure_is_from": "the Materials Project"}], "energy_above_that_mixture_meV_per_atom": -66}, "measured": ["Measured on Ca2Al9Ir3 (Cmcm): volume 16.87 Å³/atom (293 K, diffraction)."], "structure": {"cell": {"a": 13.059, "b": 7.494, "c": 10.579, "beta": 114.19}, "sites": [["Ca", "8f", 0.1685, 0.0833, 0.2493], ["Ir", "4c", 0.25, 0.25, 0], ["Ir", "8f", 0.0861, 0.2422, 0.5004], ["Al", "4e", 0, 0.3712, 0.25], ["Al", "8f", 0.0606, 0.0866, 0.9312], ["Al", "8f", 0.099, 0.4171, 0.052], ["Al", "8f", 0.1035, 0.3144, 0.7483], ["Al", "8f", 0.2259, 0.4182, 0.4342]], "relaxed_in": "r²SCAN", "before_relaxation": {"source": "a calculated one from the Alexandria database", "space_group": "C2/c", "cell": {"a": 13.138, "b": 7.532, "c": 10.625, "beta": 114.18}, "sites": [["Ca", "8f", 0.1688, 0.0829, 0.2492], ["Ir", "4c", 0.25, 0.25, 0], ["Ir", "8f", 0.0859, 0.2423, 0.5005], ["Al", "4e", 0, 0.37, 0.25], ["Al", "8f", 0.0598, 0.0858, 0.9287], ["Al", "8f", 0.0998, 0.4167, 0.0539], ["Al", "8f", 0.1036, 0.3146, 0.7483], ["Al", "8f", 0.2256, 0.4176, 0.4326]]}}, "notes_on_the_results": {"notes": ["Another structure of this formula, a measured one (COD 7704166) in space group Cmcm, lies 2 meV per atom below the crystal, which counts as a tie, and has nearly the same volume.", "No lower state came from starting with parallel or opposed spins."]}, "run_times": {"relaxation_and_ground_state": ["The learned potential PET-MAD, first guess at the structure, which DFT may not use (28 atoms): 13 s on 4 vCPUs (AMD EPYC).", "r²SCAN single point (28 atoms, 18 k-points, spin-polarised): 20 s on 4 vCPUs (AMD EPYC).", "r²SCAN single point, 10 runs: from 11 s (28 atoms, 72 k-points, light settings) to 51 s (28 atoms, 72 k-points, spin-polarised, light settings) on 16 vCPUs (Intel Xeon), summing to 4.9 min.", "r²SCAN relaxation (28 atoms, 100 k-points, 6 steps): 34 s on 16 vCPUs (Intel Xeon).", "r²SCAN single point with band energies (28 atoms, 108 k-points, bands at 161 k-points): 46 s on 16 vCPUs (Intel Xeon).", "r²SCAN single point with density of states (28 atoms, 48 k-points, 384-point k-mesh for the density of states): 24 s on 16 vCPUs (Intel Xeon).", "r²SCAN+SOC single point with density of states (28 atoms, 48 k-points, 384-point k-mesh for the density of states): 2.7 min on 16 vCPUs (Intel Xeon).", "Together these used 2.5 vCPU-hours."]}}